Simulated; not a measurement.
{"formula": "BaNb2N4", "space_group": "Cc", "property": "electric field gradients and quadrupole couplings", "method": {"name": "r²SCAN", "program": "dft", "known_error": "In our tests on 74 crystals, 83 quadrupole couplings of various elements lay typically 10% from the measured ones, and within 25% four times in five, though small ones can be far off."}, "notes": ["The gradients are for atoms at rest. Vzz is the tensor's principal value of largest size. A coupling is the size of eQVzz/h, for the isotope's tabulated quadrupole moment Q (Stone, IAEA, INDC(NDS)-0833, 2021). A site's number counts its element's sites in the structure's order.", "The remaining notes are on the crystal's structure and ground state.", "The gap in r²SCAN is typically 20 to 30% too narrow, by our tests."], "caution": "Some of these results are doubtful; see the notes after them.", "structure": {"cell": {"a": 8.488, "b": 13.974, "c": 6.138, "beta": 131.95}, "sites": [["Ba", "4a", 0, 0.1119, 0], ["Nb", "4a", 0.0862, 0.434, 0.7218], ["Nb", "4a", 0.2708, 0.2239, 0.7625], ["N", "4a", 0.0292, 0.2394, 0.3504], ["N", "4a", 0.197, 0.4816, 0.5495], ["N", "4a", 0.2236, 0.3169, 0.9425], ["N", "4a", 0.2859, 0.0954, 0.912]], "relaxed_in": "r²SCAN", "starting_structure": "a calculated one from the Alexandria database"}, "values": {"sites": {"Ba": {"Vzz_1e21_V_per_m2": -12.4, "asymmetry": 0.71, "isotope": "137Ba", "quadrupole_coupling_size_MHz": 70.8, "highest_NQR_line_MHz": 38.3}, "Nb1": {"Vzz_1e21_V_per_m2": 10.3, "asymmetry": 0.87, "Vzz_axis": "at 41° to its shortest bond (to N)", "isotope": "93Nb", "quadrupole_coupling_size_MHz": 80.0, "highest_NQR_line_MHz": 12.5}, "Nb2": {"Vzz_1e21_V_per_m2": 5.07, "asymmetry": 0.47, "Vzz_axis": "at 14° to its shortest bond (to N)", "isotope": "93Nb", "quadrupole_coupling_size_MHz": 39.2, "highest_NQR_line_MHz": 6.42}, "N1": {"Vzz_1e21_V_per_m2": -1.07, "asymmetry": 0.94, "isotope": "14N", "quadrupole_coupling_size_MHz": 0.528, "highest_NQR_line_MHz": 0.52}, "N2": {"Vzz_1e21_V_per_m2": -1.85, "asymmetry": 0.49, "isotope": "14N", "quadrupole_coupling_size_MHz": 0.916, "highest_NQR_line_MHz": 0.8}, "N3": {"Vzz_1e21_V_per_m2": -1.6, "asymmetry": 0.51, "isotope": "14N", "quadrupole_coupling_size_MHz": 0.789, "highest_NQR_line_MHz": 0.692}, "N4": {"Vzz_1e21_V_per_m2": -1.38, "asymmetry": 0.9, "isotope": "14N", "quadrupole_coupling_size_MHz": 0.684, "highest_NQR_line_MHz": 0.667}}}, "ground_state": {"method": "r²SCAN", "program": "dft", "energy_above_hull_meV_per_atom": 39, "magnetic_order": "none"}, "notes_on_the_results": {"notes": ["By Löwdin's projections, Nb1's d orbitals hold 3.49 electrons, and dxy + dx²−y² − (dxz + dyz)/2 − dz² is +0.09, with z along the axis of Vzz; Nb2's d orbitals hold 3.51 electrons, and dxy + dx²−y² − (dxz + dyz)/2 − dz² is +0.04, with z along the axis of Vzz. These counts move charge from anions to cations, so they compare only between sites with like neighbours, and to about 0.03 electron. A positive imbalance makes Vzz more positive, but uneven p orbitals, which aren't counted, often outweigh it.", "Where the asymmetry is near 1, Vzz's sign and axis say little.", "The remaining notes are on the crystal's structure and ground state.", "The crystal lies 39 meV per atom above another structure of this formula, one from the Materials Project in space group Pa-3."]}, "run_times": {"this_property": ["r²SCAN single point with electric field gradients (14 atoms, 144 k-points): 30 s on 4 vCPUs (AMD EPYC).", "r²SCAN single point (14 atoms, 144 k-points): 36 s on 4 vCPUs (AMD EPYC).", "Together these used 4.4 vCPU-minutes."]}}